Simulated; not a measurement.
{"formula": "V3O5F", "space_group": "P-1", "property": "effective masses", "method": {"name": "r²SCAN+U without spin–orbit coupling or phonons, as the bare bands' conductivity masses, averaged over each edge's carriers at 300 K", "program": "The DFT code and BoltzTraP2 26.3.1"}, "notes": ["A carrier's mass is the harmonic mean over directions.", "The distance to the next band is the least at one k-point, among the states within 0.1 eV of the edge.", "A density-of-states mass is that of one band with both spins which would hold as many carriers.", "The moments are held in their order, which a real crystal may have lost at 300 K. Another order, even of nearly the same energy, can halve or double a heavy mass.", "These masses can depend strongly on the U, and with the same U two codes differed by a quarter in one of our tests. Real carriers in such a crystal may hop as small polarons, which are left out.", "Coordinates of k are in the reciprocal axes of the conventional cell.", "The remaining notes are on the crystal's structure and ground state.", "The crystal's structure is within 0.1 Å of space group C2/m.", "In our tests on oxides, the gap in r²SCAN with a U missed measured ones by 0.5 eV on average, and was about as often too wide as too narrow.", "r²SCAN+U can choose the wrong magnetic order, or give one to a crystal that really has none.", "With a U, an order of the d orbitals can distort a crystal far more than it really does."], "caution": "Some of these results are doubtful; see the notes after them.", "structure": {"cell": {"a": 4.52, "b": 4.526, "c": 9.046, "alpha": 90.06, "beta": 90.36, "gamma": 92.91}, "sites": [["V", "1a", 0, 0, 0], ["V", "1h", 0.5, 0.5, 0.5], ["V", "2i", 0.0058, 0.9988, 0.6546], ["V", "2i", 0.4586, 0.5416, 0.8357], ["O", "2i", 0.194, 0.802, 0.8321], ["O", "2i", 0.1945, 0.807, 0.5009], ["O", "2i", 0.2912, 0.2935, 0.6771], ["O", "2i", 0.3008, 0.3004, 0.3262], ["O", "2i", 0.3056, 0.3065, 0], ["F", "2i", 0.2051, 0.8013, 0.1659]], "relaxed_in": "r²SCAN+U (U = 1 eV on V)", "starting_structure": "a calculated one from the Materials Project"}, "values": {"electron_mass_mₑ": 3.0, "electron_masses_by_direction_mₑ": {"at 15° from [110]": 1.8, "at 25° from [1−11]": 2.8, "at 11° from [10−1]": 12}, "electron_density_of_states_mass_mₑ": 3.9, "effective_density_of_conduction_states_at_300_K_per_cm3": 1.9e+20, "conduction_bottom_at": "zone-boundary point k = (0.5, 0, −0.5)", "distance_to_the_next_conduction_band_of_its_spin_eV": 0.18, "distance_to_the_conduction_bottom_of_the_other_spin_eV": 1.03, "hole_mass_mₑ": 6.1, "hole_masses_by_direction_mₑ": {"at 12° from the normal to the bc plane": 3.9, "at 12° from [1−11]": 8.0, "at 29° from the normal to the ac plane": 9.4}, "hole_density_of_states_mass_mₑ": 4.0, "effective_density_of_valence_states_at_300_K_per_cm3": 2e+20, "valence_top_at": "zone-boundary point k = (0.5, 0, −0.5)", "distance_to_the_next_valence_band_of_its_spin_eV": 0.02, "distance_to_the_valence_top_of_the_other_spin_eV": 1.62}, "ground_state": {"method": "r²SCAN+U", "program": "dft", "energy_above_hull_meV_per_atom": 0, "magnetic_order": "ferromagnetic"}, "notes_on_the_results": {"notes": ["The gap of these bands, 0.49 eV, is well under HSE06's, 1.71, but HSE06 can overstate the gaps of such compounds, so either may be the nearer.", "The real crystal may be a metal, without these band edges.", "The remaining notes are on the crystal's structure and ground state.", "The crystal's relaxation began in space group C2/m with 18 atoms in the primitive cell, and didn't keep that symmetry.", "The gap depends on the magnetic order: on the k-points of the final runs in r²SCAN+U, an order with opposed spins at +16.5 meV per V has a gap about 0.3 eV wider than the given order's."], "on_the_method": {"known_error": "We have no test on magnets or on bands as narrow as its electrons' and holes', whose masses depend strongly on the functional and the U, and whose real carriers often hop as small polarons."}}, "run_times": {"this_property": ["r²SCAN+U single point with band energies, 5 runs (18 atoms, 256 k-points, spin-polarised): from 38 s (bands at 320 k-points) to 80 s (bands at 146 k-points) on 16 vCPUs (Intel Xeon), summing to 4.8 min.", "BoltzTraP2, band interpolation and Boltzmann transport (18 atoms, 7 bands, 671 irreducible k-points): 16 s on 4 vCPUs (AMD EPYC).", "Together these used 77 vCPU-minutes."]}}